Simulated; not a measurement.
{"material": "amorphous Ge₇₂La₅Te₂₃ oxide", "nominal_atomic_percent": {"Ge": 24.2, "La": 1.68, "O": 66.39, "Te": 7.73}, "how_its_cells_were_made": "The learned potential PET-MAD-S 1.6 cooled 6 melts of about 100 atoms (starting temperature 3100 to 3600 K) at 67 to 78 K/ps, with its pressure corrected to DFT's, to 45% of their starting temperature, and then to 300 K in a few ps. VASP, in r²SCAN+rVV10 without spin, then relaxed each glass's atoms and volume at 0 K. Springs kept the hot anions from pairing. So fast a quench leaves more disorder than a real glass has, and the composition may really crystallise or unmix.", "cells": 6, "density": {"method": "The volume that VASP's r²SCAN+rVV10 gave after the learned potential's quench.", "known_error": "It was 4% from the measured density (root mean square) in 45 oxide glasses and dense films.", "g_per_cm3": 4.53}, "thermal_conductivity": {"method": "Calculated by the harmonic theory of Allen and Feldman, in r²SCAN+rVV10 without spin, by our plane-wave PAW DFT code. That relaxed each cell's atoms again at its volume, to 0.003 eV/Å, and found its force constants by perturbation theory, at 500 eV and Γ. They were interpolated to 4×4×4 wavevectors, with the long-ranged forces of the Born charges. A mode's diffusivity sums its couplings to the others by the heat flux, and we gave that sum's delta function a Gaussian's standard deviation of 1 to 1.1 meV, which is four spacings of the lower half of the modes. The modes have Bose–Einstein statistics, and the structure is frozen at every temperature. Anharmonicity, the long free paths of sound waves, any electrons' heat and a film's interfaces are left out.", "known_error": "It usually reads low, and it failed its check on films. For about 55 bulk oxide glasses at room temperature, it gave a median 0.8 of the measured value, and 0.65 to 1.1 for eight in ten. About a quarter of those were measured as diffusivities, which we multiplied by our own heat capacities. For 19 oxide and nitride films the median was 0.8 too, but that range was 0.5 to 1.6, and it predicted the changes between one laboratory's films no better than assuming none. In–Zn and In–Ga–Zn oxides read 0.45 to 0.75, and no oxide of Hf or Zr could be checked. Other temperatures are nearly unchecked, and the cold values can be much lower still, as Si₃N₄'s was at 100 K.", "numerical_tests": "In tests on three to fourteen oxide cells each, other k-points, a higher cutoff or HSE06 moved the value at 300 K by under 2%. Twice the atoms moved Al₂O₃'s by 2%, and SiO₂'s by −1 ± 8%. VASP's force constants, with our own sum, agreed within 3% in two cells.", "at_300_k_w_per_m_k": 0.549, "its_standard_error_over_the_cells": 0.02, "by_cell_at_300_k_w_per_m_k": {"1": 0.523, "2": 0.491, "3": 0.543, "4": 0.523, "5": 0.591, "6": 0.62}, "thermal_diffusivity_at_300_k_mm2_per_s": 0.27, "by_temperature_w_per_m_k": {"100 K": 0.337, "150 K": 0.427, "200 K": 0.483, "250 K": 0.521, "300 K": 0.549, "400 K": 0.585, "500 K": 0.606, "600 K": 0.62}}, "minimum_thermal_conductivity": {"method": "Cahill and Pohl's formula, for comparison, with the speeds of sound from Voigt's averages of VASP's r²SCAN+rVV10 elastic constants. For those a learned potential proposed how the ions follow a strain.", "known_error": "For about 75 oxides and nitrides, the value at 300 K was a median 1.0 times the measured one, and 0.7 to 1.6 for eight in ten. Such cells' Young's moduli average about a fifth under the measured ones, so the speeds are probably a tenth low.", "longitudinal_and_transverse_speeds_km_per_s": [3.91, 2.23], "at_300_k_w_per_m_k": 0.73, "at_high_temperature_w_per_m_k": 0.77}, "thermodynamics": {"method": "Our harmonic sums over the same r²SCAN+rVV10 modes of our DFT code, at constant volume.", "known_error": "They weren't checked against measurements. They leave out anharmonicity, expansion, the glass transition and the configurational entropy.", "heat_capacity_j_per_g_k": {"100 K": 0.203, "150 K": 0.289, "200 K": 0.356, "250 K": 0.408, "300 K": 0.448, "400 K": 0.504, "500 K": 0.537, "600 K": 0.559}, "vibrational_entropy_at_300_k_j_per_k_and_mole_of_atoms": 20.5, "zero_point_energy_mev_per_atom": 73.9}, "vibrations": {"method": "Our sums over the same harmonic r²SCAN+rVV10 modes and Allen–Feldman diffusivities of our DFT code, with the cells pooled. A participation ratio is 1 where all atoms share a mode's energy equally.", "known_error": "They weren't checked against measurements. In four cells of various glasses, VASP's wavenumbers agreed within about 5 cm⁻¹ (root mean square). So small a cell describes the lowest band poorly, and overstates a localised mode's participation ratio.", "columns": ["per cent of the modes", "their mean diffusivity in mm²/s", "per cent of the conductivity at 300 K", "their mean participation ratio at Γ", "per cent of the infrared intensity at Γ, by the Born charges of every cell"], "by_wavenumber_per_cm": {"0 to 100": [11.9, 0.505, 30.4, 0.33, 0.7], "100 to 200": [17.9, 0.333, 29.2, 0.43, 4.2], "200 to 300": [17.9, 0.271, 22.1, 0.42, 11.0], "300 to 400": [10.9, 0.182, 8.2, 0.32, 9.8], "400 to 500": [7.9, 0.091, 2.5, 0.15, 6.6], "500 to 600": [9.3, 0.095, 2.6, 0.15, 10.7], "600 to 700": [4.4, 0.073, 0.8, 0.07, 9.8], "700 to 800": [7.0, 0.12, 1.6, 0.12, 23.1], "800 to 900": [8.0, 0.171, 2.1, 0.16, 19.0], "900 to 1000": [4.4, 0.101, 0.5, 0.07, 4.7], "1000 to 1100": [0.3, 0.014, 0.0, 0.03, 0.4]}}, "dielectric_response": {"method": "Perturbation theory in r²SCAN+rVV10 by our DFT code, on a shifted 2×2×2 mesh, with the ions' part from the harmonic modes at Γ. One soft mode can dominate that part in a cell, so these are medians over every cell.", "known_error": "These weren't themselves checked against measurements. In 356 oxide cells both constants were a median 2% above those of a method in VASP, whose static constant erred by about 25% against measured oxides. That one was 1.6 to 1.8 times too high for five of nine films with much La or Zr, and only 0.4 to 0.6 of the four highest measured constants, those of Nb₂O₅, SrTa₂O₆, LaLuO₃ and a bismuth borate.", "electronic_dielectric_constant": 3.33, "static_dielectric_constant": 9.84, "mean_born_charges_e": {"Ge": 3.52, "La": 4.16, "O": -1.85, "Te": 3.88}}, "run_times": ["r²SCAN+rVV10 relaxation, perturbation theory with a field and Allen–Feldman sums in our DFT code, 6 runs (98 to 101 atoms): 639 to 816 s each on 16 vCPUs (AMD EPYC)."]}